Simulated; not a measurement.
{"formula": "La2CoAg", "space_group": "Amm2", "property": "orbital make-up of the electronic states", "method": {"name": "r²SCAN, with Löwdin's projections of the states", "program": "our DFT code", "known_error": "In our tests on 61 crystals, our DFT code and VASP agreed within 0.05 eV on a centre and 1 point on a share nine times in ten, but another choice of orbitals often changes a share by 10 to 60% of itself, and typically moves a centre by 0.1 eV, or by 0.3 for an early metal's d and 0.7 for a metal's p."}, "notes": ["Our DFT code projects the states on free atoms' orbitals, made orthogonal by Löwdin's method, and our own script averages over energy, so counts and shares are approximate.", "A shell's centre is the mean energy of the middle 80% of its filled states, over all its element's atoms, and its marks are the means around their 10% and 90% points. Its count includes its share of the bonds, so a formally empty shell has one too.", "Energies are from the Fermi level, and states are counted down to −12 eV, or −17 for La 5d. A shell may have gaps between its marks, so its centre is a mean and needn't be a level. Weight in a distant band can pull a mark far out, and the centre too.", "Densities of states are of both spins, and are converged to about 5%, except beside narrow peaks and in dips. Those at the Fermi level are averaged over about 0.1 eV, so beside a steep edge they take in its tail.", "The rest of the states lies in shells that aren't named, such as most elements' outer s, or in no orbital, as between the atoms. Most metals' empty p shells aren't projected on, so their neighbours' counts and shares take in part of that weight.", "The d shell of La is wide enough to take in part of the neighbours' states, so its weight in the filled states and at the Fermi level can be too high.", "The f shell of La is empty in the free atom, so its count is mixed in from other states, and its weight in the filled states and at the Fermi level depends much on the projection.", "The remaining notes are on the crystal's structure and ground state.", "r²SCAN puts the magnetic metals Cr, Fe and Co too low in energy beside many of their compounds, so one that has been made can seem unstable, most of all where that element is among its competing phases.", "r²SCAN can give a metal moments that are too large, or that the real one lacks, and can choose the wrong order."], "values": {"filled_shells": {"La 5d": {"electrons_per_atom": 2.4, "centre_eV": -1.53, "lower_mark_eV": -4.2, "upper_mark_eV": -0.3}, "La 4f": {"electrons_per_atom": 0.2, "centre_eV": -1.24, "lower_mark_eV": -4.6, "upper_mark_eV": -0.2}, "Co 3d": {"electrons_per_atom": 7.8, "centre_eV": -1.79, "lower_mark_eV": -2.9, "upper_mark_eV": -0.8}, "Ag 4d": {"electrons_per_atom": 9.7, "centre_eV": -5.46, "lower_mark_eV": -5.6, "upper_mark_eV": -5.3}}, "states_at_the_fermi_level_per_eV_per_atom": 0.67, "mean_states_per_eV_per_atom_in_ranges_from_the_fermi_level": {"−1.5 to 0 eV": 1.16, "−0.3 to 0 eV": 0.75, "0 to 0.3 eV": 0.71, "0 to 1.5 eV": 1.12}, "shares_at_the_fermi_level_percent": {"La 5d": 61, "Co 3d": 12, "La 4f": 6, "Ag 4d": 1, "the rest": 20}, "states_at_the_fermi_level_per_eV_per_atom_of_its_element": {"La 5d": 0.81, "La 4f": 0.082, "Co 3d": 0.32, "Ag 4d": 0.027}}, "structure": {"cell": {"a": 4.819, "b": 3.919, "c": 11.079}, "sites": [["La", "2a", 0, 0, 0], ["La", "2b", 0.5, 0, 0.2817], ["Co", "2a", 0, 0, 0.7243], ["Ag", "2b", 0.5, 0, 0.5689]], "relaxed_in": "r²SCAN", "starting_structure": "a guess, made by putting other elements into a known structure and scaling its cell"}, "ground_state": {"method": "r²SCAN", "program": "our DFT code", "energy_above_hull_meV_per_atom": 126, "magnetic_order": "antiferromagnetic"}, "notes_on_the_results": {"notes": ["Within 1.5 eV of the Fermi level the density of states, per eV and atom and averaged over about 0.1 eV, is highest (2.02) at −1.10 eV. It stays above half of that from −1.28 to −0.53 eV. Within 1.5 eV of the Fermi level it is lowest (0.22) at the lower end of that range.", "The remaining notes are on the crystal's structure and ground state.", "Another structure of this formula, one from Alexandria in space group P2_1/m, lies 58 meV per atom below the crystal."]}, "run_times": {"this_property": ["Our DFT code, r²SCAN single point with density of states (8 atoms, 10×10×10 k-mesh, 18×18×18 k-mesh for the density of states, spin-polarised): 2.0 min on 16 vCPUs (AMD EPYC)."]}}